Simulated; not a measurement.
{"formula": "AgIn5Se4S4", "space_group": "P-42m", "property": "Seebeck coefficient against doping and temperature", "of": {"carriers": "electrons"}, "method": {"name": "Boltzmann equation at a constant relaxation time, on r²SCAN's bands with spin–orbit coupling and without rVV10", "program": "The DFT code and BoltzTraP2 26.3.1", "known_error": "In our tests on 18 doped crystals with gaps under 1 eV in r²SCAN, it missed 76 measured coefficients by 24 μV/K in the median, and nine in ten by under 100. Our checks add no k-points between the lines that a note describes, so a value can occasionally be off by several times what they show, above all where many bands cross near an edge, as in a supercell."}, "notes": ["Each mass is that of one parabolic band with as many electrons and the same conductivity or Seebeck coefficient. Those are of the electrons alone, and count the undoped crystal's own among them.", "The values without an axis are for grains of all orientations side by side.", "While one sign of carrier conducts, the coefficient depends on how the relaxation time changes with energy, and not on its length. The second set of values has scattering in proportion to the density of states, which in doped crystals missed measurements by more, nearly always falling short, and sometimes had the wrong sign.", "The highest power factor is sought among the dopings of 10¹⁷ to 10²¹ per cm³ that give the coefficient the carriers' own sign, and leave the Fermi level within 0.5 eV of the gap.", "Doping only moves the Fermi level in the static crystal's bands, which is crude at 10²¹ per cm³. Phonon drag and polarons are left out, and whether the crystal can be so doped or so heated isn't calculated.", "The remaining notes are on the crystal's structure and ground state.", "r²SCAN+rVV10 puts Cu's and Ag's filled d levels too high, so such a compound's gap is typically 0.6 to 1.1 eV too narrow, and can close."], "caution": "Some of these results are doubtful; see the notes after them.", "values": {"net_doping_per_cm3": [1e+18, 1e+19, 1e+20, 1e+21], "seebeck_coefficient_microvolt_per_K": {"300 K": [-266, -103, -29, null], "600 K": [-357, -176, -58, null], "900 K": [-289, -225, -87, null]}, "seebeck_coefficient_with_scattering_by_density_of_states_microvolt_per_K": {"300 K": [-216, -63, -7, null], "600 K": [-300, -121, -17, null], "900 K": [-302, -164, -30, null]}, "seebeck_coefficient_by_axis_microvolt_per_K": {"a": {"300 K": [-266, -103, -29, null], "600 K": [-356, -175, -58, null], "900 K": [-254, -223, -87, null]}, "c": {"300 K": [-267, -104, -29, null], "600 K": [-360, -177, -59, null], "900 K": [-368, -228, -87, null]}}, "conductivity_over_relaxation_time_1e18_per_ohm_m_s": {"300 K": [0.16, 1.4, 10, null], "600 K": [0.14, 1.3, 9.9, null], "900 K": [0.25, 1.2, 9.5, null]}, "conductivity_over_relaxation_time_by_axis_1e18_per_ohm_m_s": {"a": {"300 K": [0.16, 1.5, 10, null], "600 K": [0.14, 1.4, 10, null], "900 K": [0.26, 1.3, 9.6, null]}, "c": {"300 K": [0.15, 1.4, 10, null], "600 K": [0.14, 1.3, 9.9, null], "900 K": [0.23, 1.2, 9.5, null]}}, "undoped_seebeck_coefficient_microvolt_per_K": {"600 K": -371, "900 K": -239}, "undoped_seebeck_coefficient_with_scattering_by_density_of_states_microvolt_per_K": {"600 K": -515, "900 K": -334}, "undoped_seebeck_coefficient_by_axis_microvolt_per_K": {"a": {"600 K": -291, "900 K": -176}, "c": {"600 K": -575, "900 K": -400}}, "undoped_conductivity_over_relaxation_time_1e18_per_ohm_m_s": {"600 K": 0.013, "900 K": 0.18}, "undoped_conductivity_over_relaxation_time_by_axis_1e18_per_ohm_m_s": {"a": {"600 K": 0.014, "900 K": 0.2}, "c": {"600 K": 0.011, "900 K": 0.15}}, "undoped_carriers_of_each_sign_per_cm3": {"600 K": 7.9e+16, "900 K": 1.2e+18}, "fermi_level_above_the_conduction_band_bottom_eV": {"300 K": [-0.01, 0.09, 0.36, null], "600 K": [-0.08, 0.06, 0.35, null], "900 K": [-0.13, 0.02, 0.33, null]}, "conductivity_mass_in_electron_masses": {"300 K": [0.18, 0.2, 0.28, null], "600 K": [0.2, 0.21, 0.28, null], "900 K": [0.22, 0.23, 0.3, null]}, "seebeck_mass_in_electron_masses": {"300 K": [0.17, 0.17, 0.21, null], "600 K": [0.18, 0.18, 0.21, null], "900 K": [0.19, 0.19, 0.22, null]}, "highest_power_factor_over_relaxation_time_1e10_W_per_m_K2_s": {"300 K": 1.6, "600 K": 4.3, "900 K": 7.8}, "doping_at_that_power_factor_per_cm3": {"300 K": 6e+18, "600 K": 2e+19, "900 K": 4e+19}, "seebeck_coefficient_at_that_power_factor_microvolt_per_K": {"300 K": -135, "600 K": -133, "900 K": -133}, "gap_of_these_bands_eV": 0.67}, "structure": {"cell": {"a": 5.71, "c": 11.484}, "sites": [["Ag", "1a", 0, 0, 0], ["In", "1b", 0.5, 0.5, 0.5], ["In", "4m", 0, 0.5, 0.2566], ["Se", "4n", 0.2755, 0.2755, 0.1227], ["S", "4n", 0.2338, 0.2338, 0.6081]], "relaxed_in": "r²SCAN+rVV10", "starting_structure": "a calculated one, made by putting other elements into a structure from the Materials Project or the Crystallography Open Database and relaxing it with the learned potential PET-OMat"}, "ground_state": {"method": "r²SCAN+rVV10", "program": "dft", "energy_above_hull_meV_per_atom": 37, "magnetic_order": "none"}, "notes_on_the_results": {"notes": ["The undoped crystal's own electrons and holes change the coefficient by 10 μV/K or more up to 10¹⁸ per cm³ at 900 K, and the second set's often at heavier doping and lower temperature too. Those values hang on the gap, and on giving electrons and holes the same relaxation time. r²SCAN usually makes a gap too narrow. HSE06 gives these bands a gap of 1.21 eV.", "The bands have a gap of 0.67 eV, against a gap of 0.67 eV without spin–orbit coupling.", "Within 0.3 eV of their bottom, the conduction bands have minima at Γ (one valley).", "The sums count the calculated bands' states within 1.2 eV of the band edges, with BoltzTraP2's limit on the Fermi function's argument (fd._FD_XMAX) set to 60. For the second set, our script finds the mean squared velocity at each energy in bins of 0.005 meV, on up to eight randomly shifted k-meshes.", "BoltzTraP2 interpolated the bands from 494 k-points that symmetry leaves distinct, and misses further points near the edges by about 1 meV. The crystal's lattice planes lie up to 11.5 Å apart, so each k-point near a band edge was put on a line of 16 across the zone, at right angles to those planes. As a check, the sums were repeated with lines of half as many, and with a Fourier series that is smoother from one line to the next, each time with other random shifts. That changes the given tables of Seebeck coefficients and conductivities by 4% or less, with a coefficient's size taken as at least 86 μV/K and at most 500.", "The undoped values hang on the gap, and the coefficient above all on the assumption that electrons and holes have the same relaxation time. At 600 K they hold only for a perfect crystal, since a real one's defects can outnumber so few carriers. At 300 K so few carriers cross the gap that they aren't given.", "A null Seebeck coefficient at one doping is where the Fermi level would lie over 0.5 eV beyond the gap, which wasn't calculated."]}, "run_times": {"this_property": ["r²SCAN single point, 2 runs (14 atoms): 11 s (32 k-points) and 23 s (100 k-points) on 4 vCPUs (AMD EPYC).", "r²SCAN single point with band energies (14 atoms, 64 k-points, bands at 59 k-points): 17 s on 16 vCPUs (AMD EPYC).", "r²SCAN single point with band energies (14 atoms, 64 k-points, bands at 14 k-points): 20 s on 4 vCPUs (AMD EPYC).", "r²SCAN+SOC single point with band energies, 4 runs (14 atoms, 75 k-points): from 21 s (bands at 3 k-points) to 2.8 min (bands at 96 k-points) on 16 vCPUs (Intel Xeon), summing to 4.8 min.", "r²SCAN+SOC single point with band energies, 2 runs (14 atoms, 75 k-points): 4.3 min (bands at 165 k-points) and 6.2 min (bands at 166 k-points) on 16 vCPUs (Intel Xeon).", "BoltzTraP2, band interpolation and Boltzmann transport, 3 runs (14 atoms, 10 bands): from 12 s to 16 s (both of those: 494 irreducible k-points) on 4 vCPUs (AMD EPYC), summing to 42 s.", "BoltzTraP2, band interpolation and search for valleys (14 atoms, 10 bands, 169 irreducible k-points): 5 s on 4 vCPUs (Intel Xeon).", "Together these used 4.3 vCPU-hours."]}}